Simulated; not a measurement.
{"formula": "ZrSCl3", "space_group": "P2/c", "property": "orbital make-up of the electronic states", "method": {"name": "r²SCAN+rVV10, with Löwdin's projections of the states", "program": "our DFT code", "known_error": "In our tests on 61 crystals, our DFT code and VASP agreed within 0.05 eV on a centre and 1 point on a share nine times in ten, but another choice of orbitals often changes a share by 10 to 60% of itself, and typically moves a centre by 0.1 eV, or by 0.3 for an early metal's d and 0.7 for a metal's p."}, "notes": ["Our DFT code projects the states on free atoms' orbitals, made orthogonal by Löwdin's method, and our own script averages over energy, so counts and shares are approximate.", "A shell's centre is the mean energy of the middle 80% of its filled states, over all its element's atoms, and its marks are the means around their 10% and 90% points. Its count includes its share of the bonds, so a formally empty shell has one too.", "Energies are from the valence-band top, and states are counted down to −17 eV. A shell may have gaps between its marks, so its centre is a mean and needn't be a level. Weight in a distant band can pull a mark far out, and the centre too.", "The shares of the highest filled and the lowest empty state are means over any states that are degenerate with them. Those within 0.3 eV can differ, since a flatter band nearby can outweigh that state.", "The rest of the states lies in shells that aren't named, such as most elements' outer s, or in no orbital, as between the atoms. Most metals' empty p shells aren't projected on, so their neighbours' counts and shares take in part of that weight.", "The remaining notes are on the crystal's structure and ground state.", "The gap of a halide in r²SCAN+rVV10 is typically 25 to 35% too narrow, by our tests."], "values": {"filled_shells": {"Zr 4d": {"electrons_per_atom": 2.5, "centre_eV": null, "lower_mark_eV": null, "upper_mark_eV": -0.9}, "S 3p": {"electrons_per_atom": 4.2, "centre_eV": -2.75, "lower_mark_eV": null, "upper_mark_eV": -0.4}, "Cl 3p": {"electrons_per_atom": 5.4, "centre_eV": -2.73, "lower_mark_eV": -4.2, "upper_mark_eV": -1.5}}, "shares_within_0.3_eV_of_the_valence_band_top_percent": {"S 3p": 56, "Cl 3p": 28, "Zr 4d": 14, "the rest": 2}, "shares_within_0.3_eV_of_the_conduction_band_bottom_percent": {"Zr 4d": 73, "Cl 3p": 16, "S 3p": 7, "the rest": 4}, "shares_of_the_highest_filled_state_percent": {"S 3p": 56, "Cl 3p": 27, "Zr 4d": 15, "the rest": 2}, "shares_of_the_lowest_empty_state_percent": {"Zr 4d": 76, "Cl 3p": 13, "S 3p": 6, "the rest": 5}}, "structure": {"cell": {"a": 6.395, "b": 6.704, "c": 12.438, "beta": 100.17}, "sites": [["Zr", "4g", 0.0975, 0.1506, 0.1368], ["S", "4g", 0.1457, 0.4124, 0.3008], ["Cl", "4g", 0.162, 0.1824, 0.544], ["Cl", "4g", 0.2463, 0.0525, 0.8021], ["Cl", "4g", 0.3648, 0.3173, 0.066]], "relaxed_in": "r²SCAN+rVV10", "starting_structure": "a calculated one from the Alexandria database"}, "ground_state": {"method": "r²SCAN+rVV10", "program": "our DFT code", "energy_above_hull_meV_per_atom": 63, "magnetic_order": "none"}, "notes_on_the_results": {"notes": ["Part of Zr 4d lies far down, among the s bands, which pull its lower mark down to −11.9 eV, and can pull its centre too, which comes out at −3.76 eV, so neither is given as a value.", "Part of S 3p lies far down, among the s bands, which pull its lower mark down to −5.9 eV, so that isn't given as a value."]}, "run_times": {"this_property": ["Our DFT code, r²SCAN+rVV10 single point with density of states (20 atoms, 48 k-points, 405-point k-mesh for the density of states): 83 s on 16 vCPUs (Intel Xeon)."]}}